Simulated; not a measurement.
{"title": "Selective deposition: binding and first reactions of Hf(MeCp)₂Me₂ [dimethylbis(methylcyclopentadienyl)hafnium] on bare Ru(0001)", "notation": "A star marks what is bound to the surface. MeCp is methylcyclopentadienyl and Me is methyl.", "series": [{"series": "Selective deposition: Hf(MeCp)₂Me₂ [dimethylbis(methylcyclopentadienyl)hafnium] on each surface", "what_changes": "the surface"}, {"series": "Selective deposition: each precursor on bare Ru(0001)", "what_changes": "the precursor"}], "method": {"slab": "The slab was cut from the bulk crystal, with 4 atomic layers. The lowest 2 are held at the bulk's places. Its pattern was then repeated in a wider cell. For this record DFT relaxed all but the 50 held atoms of the slab's 100 (Ru₁₀₀), in a periodic cell of 13.49 by 13.49 Å at 120° (1.57 nm²) that is 30 Å high.", "dft": "Plane-wave PAW DFT, with a cutoff of 510 eV (around which the plane waves fade out), a 3×3 mesh of k-points shifted from Γ by 0.5 and 0.5 of a step, Gaussian smearing of 0.2 eV and a dipole correction. Each gas is one molecule in a box, at the same cutoff. Structures were converged on r²SCAN+rVV10's own forces, to 0.03 eV/Å unless a doubt says otherwise, by our optimiser, in which a learned potential only chooses the next point. Each energy is then a single point with a search for lower electronic states, magnetic ones included. The values in optB88-vdW, rev-vdW-DF2 and RPBE are such single points on r²SCAN+rVV10's structures, and not those methods' own minima or saddles. RPBE has no dispersion term, so can put a state that dispersion binds, as it does a large adsorbed molecule, far too high.", "search_for_poses": "Poses of the whole molecule were proposed by the learned potential PET-MAD-S 1.6.0 and another learned potential, from 240 starts and by brief heating. DFT relaxed 7 of the lowest. The bound state is the lowest that stayed whole, of those and of the reactions' own starts, and a lower one may exist.", "search_for_reactions": "The sorts of reaction were chosen by rule, from the molecule's groups and the face's sites. Each was searched with the potential PET-MAD (PET-MAD-S 1.6, learned from r²SCAN without spin), with D3(BJ) added, from many docked starts at a few sites of each kind and from the lowest poses, by climbing from half-made bonds and by driving them. DFT followed the likeliest paths of the likeliest sorts, going by their tops and by how firmly their products are held. A product is its own path's, and a lower one may lie at another site. A saddle has a negative curvature in DFT, and was followed down on both sides. No barrier was searched for between the gas, the bound state and a path's own start. A lower path, or another reaction altogether, may exist.", "warnings": "The optimiser's points go through the program's interface for dynamics, which can warn of a trajectory's energy whenever the search jumps to an unrelated structure. A real change of electronic state at a given structure shows against its single point, and is then listed as a doubt.", "states": "All of these are r²SCAN+rVV10's, unless a key names another method. An atom's number is its place in the cell, and a bonded neighbour is any atom within about 1.3 times the sum of the covalent radii, which at a saddle can be a mere contact. Energies count from the surface before the step, with any arriving gas far away. An imaginary wavenumber is from DFT's curvature along a direction that the optimiser's model gave, so its size is a lower limit. Where a molecule has no bound empty level, its LUMO is a state of its box. A d band's centre is taken from 10 eV below the Fermi level to 5 eV above. The dipole is the whole cell's, and is positive where its positive end is on top. Lists of vibrations hold the other atoms still, and so can give a smaller imaginary one. Positions are those of the molecule and the atoms that hold it, with the vacuum along +z."}, "known_errors": ["This method's transition states missed our check against measurements: r²SCAN+rVV10 put 18 of 19, mostly of small molecules on silicon and metals, lower against the gas than experiments do, and was off by 0.38 eV on average (76% of their mean size, or 3.7 decades in a rate at 250 °C), and rev-vdW-DF2 by 0.30 eV (59%). A second check judged r²SCAN+rVV10's mean errors by pass marks that we fixed beforehand. Its measurements are mostly of small molecules, and its desorptions mostly of weakly bound ones, near 200 K. The 55 free-energy barriers to desorption from metals were 22% off, mostly too high, which passes, but is no better than guessing one value for all (rev-vdW-DF2 was 30% off, mostly too low, and misses). Without Au and Ag r²SCAN+rVV10's error is 32%, which would miss. The 31 on bare oxides and graphite were 18% off, which passes (rev-vdW-DF2 was 29% off, and misses). The 20 prefactors of desorption were 1.5 decades off, mostly too high, which only just passes, but is no better than guessing one value for all. The 16 free-energy barriers to a first reaction on metals were 26% off, mostly too low, which misses (rev-vdW-DF2 was 26% off, mostly too low, and misses). The 14 free-energy barriers to a layer's decomposition on metals were 51% off, mostly too high, which misses, and is no better than guessing one value for all (rev-vdW-DF2 was 50% off, and misses). The worst was four times too high, in a perfect layer that left its fragments no free site, and 3 more layers gave no value. The 10 chances that a precursor reacts at a collision were 4.2 decades off, too high in 8, which misses, and is no better than guessing one value for all (rev-vdW-DF2 was 4.0 decades off, too high in 8, and misses). About half of those references are our estimates from the dose that saturates a face, whereas the calculation is for its best site. The 12 chances that H₂ or CH₄ reacts at a collision with a metal were 1.6 decades off, too high in 12, which passes (rev-vdW-DF2 was 1.0 decades off, too high in 10, and passes). The 43 full layers' densities were 27% off, which misses. On metals the outcome was right for 42 of 43 molecules that react on heating, and 18 of 27 that leave whole, which misses. Another 5 of its slowest cases hadn't ended. No rate was checked for a precursor of Mo, Ru or Hf, on a native oxide, or for any precursor on a layer.", "In r²SCAN+rVV10, 39 bound states moved by 0.02 eV on average (1% of the binding), and by 0.2 eV at most. The tops of 34 fastest reactions moved by 0.11 eV (11% of the barrier): four were lower by 0.1 to 0.5 eV, and three were higher, the worst by 0.8 and 1.2 eV. Once a slower reaction's top fell by 0.5 eV, which made it the fastest. Both searches share their potentials and their rules for sites, so they can miss the same path.", "Outside the rates, energies are electronic ones, extrapolated to no smearing, with no zero-point, thermal or entropy terms and no spin–orbit coupling. They hold for this slab and coverage, and the slab's size wasn't varied for this case.", "The face is one ideal slab, without steps, defects or impurities other than any that its description names, and it carries one such molecule in each cell.", "These are calculated steps on ideal slabs, and no forecast of whether or where a film grows, even where the methods agree. A rule that we built on such steps called 22 of 50 published cases of selective deposition rightly (44%), where always saying “no selectivity” gets 25."], "doubts": ["Some of these results are doubtful; see the notes after them."], "binding": {"value": {"quantity": "adsorption energy, which is negative where it binds. With its sign turned it's the barrier to desorption, if none lies in the way of adsorption", "eV": {"r²SCAN+rVV10": -3.03, "optB88-vdW": -2.1, "rev-vdW-DF2": -2.42, "RPBE": 1.0}, "agreement": "The slab's 3 methods with dispersion agree on the sign, and span 0.93 eV, or 31% of r²SCAN+rVV10's value. RPBE, without dispersion, has the opposite sign to r²SCAN+rVV10."}, "relaxed_poses_above_the_lowest_in_r²SCAN+rVV10_eV": "0.00, 0.24, 0.41 (it reacted), 0.79 (it reacted), 1.01, 1.03, 1.05. These are the relaxations' own energies, before any search for a lower magnetic state.", "held_by": "4 bonds between its Hf and the face's Ru and 7 bonds between its C and the face's Ru", "shortest_distances_Å": {"its Hf to the face's Ru": 2.6, "its C to the face's Ru": 2.16}, "its_most_stretched_bond": "Hf–C, by 60%", "states": {"the surface alone": {"bonded_neighbours_Å": {"Ru93": "9 Ru at 2.57 to 2.70", "Ru94": "9 Ru at 2.57 to 2.70"}, "bader_charges_e": {"Ru93": -0.06, "Ru94": -0.06}, "work_function_eV": 5.14, "d_band_centres_from_the_fermi_level_eV": {"Ru93": -1.65, "Ru94": -1.65}, "dipole_e_Å": 0.04}, "the free molecule": {"bonded_neighbours_Å": {"Hf101": "12 C at 2.24 to 2.56"}, "bader_charges_e": {"Hf101": 2.17}, "homo_lumo_gap_eV": {"r²SCAN+rVV10": 4.4}}, "the bound molecule": {"bonded_neighbours_Å": {"Ru93": "C128 2.17, 9 Ru at 2.61 to 2.89, Hf101 2.64", "Ru94": "C132 2.16, Hf101 2.60, 9 Ru at 2.61 to 2.89", "Hf101": "H130 2.19, H133 2.28, 8 C at 2.43 to 2.65, Ru94 2.60, Ru93 2.64, Ru89 3.12, Ru98 3.27"}, "bader_charges_e": {"Ru93": -0.1, "Ru94": -0.12, "Hf101": 1.93, "sum over the atoms from the gas": -0.12}, "work_function_eV": 3.68, "dipole_e_Å": 1.28}}, "vibrations": {"method": "r²SCAN+rVV10, harmonic, with imaginary wavenumbers written as negative", "moving_atoms": "C14H20Hf", "zero_point_energy_less_the_reactants_eV": -0.24, "wavenumbers_per_cm": [3216, 3194, 3176, 3161, 3100, 3096, 3093, 3042, 3027, 3024, 2884, 2866, 2825, 2804, 2799, 2695, 2564, 2516, 2421, 2321, 1524, 1501, 1494, 1464, 1457, 1453, 1450, 1444, 1442, 1421, 1414, 1409, 1384, 1382, 1372, 1354, 1321, 1310, 1270, 1249, 1240, 1217, 1198, 1160, 1092, 1084, 1061, 1050, 1026, 1020, 1008, 995, 984, 970, 950, 921, 919, 891, 864, 860, 850, 830, 826, 808, 805, 776, 744, 736, 698, 663, 640, 629, 615, 611, 608, 580, 438, 427, 422, 406, 361, 342, 336, 317, 284, 272, 258, 249, 240, 231, 218, 198, 175, 171, 160, 154, 129, 125, 110, 90, 84, 68, 61, 58, 49]}, "positions_Å": "Ru85 -0.01 3.11 12.37; Ru88 4.07 5.44 12.30; Ru89 1.36 5.41 12.43; Ru90 -1.39 5.44 12.27; Ru93 2.79 7.74 12.39; Ru94 -0.10 7.75 12.36; Ru95 -2.72 7.82 12.30; Hf101 1.28 7.68 14.56; C102 1.84 8.78 16.78; C103 2.41 9.63 15.80; C104 3.85 10.00 15.70; C105 1.34 10.15 15.03; C106 0.12 9.67 15.57; C107 0.43 8.81 16.64; H108 2.40 8.24 17.53; H109 4.23 9.94 14.67; H110 4.48 9.36 16.32; H111 4.00 11.04 16.01; H112 1.42 10.99 14.32; H113 -0.87 9.92 15.21; H114 -0.28 8.28 17.27; C115 -0.10 5.16 16.27; C116 -0.61 4.17 15.45; C117 -1.92 3.49 15.59; C118 0.36 3.91 14.43; C119 1.51 4.77 14.65; C120 1.18 5.60 15.81; H121 -0.61 5.56 17.14; H122 -2.37 3.67 16.57; H123 -1.81 2.41 15.44; H124 -2.64 3.83 14.82; H125 0.56 2.80 14.15; H126 2.53 4.39 14.54; H127 1.95 5.90 16.52; C128 3.77 7.04 14.20; H129 4.10 5.95 14.23; H130 3.28 7.06 15.22; H131 4.69 7.61 14.44; C132 -1.27 7.13 14.06; H133 -0.90 7.29 15.10; H134 -1.53 6.03 14.18; H135 -2.27 7.67 14.21"}, "reactions": [{"sort": "scission of its Hf–MeCp bond", "equation": "Hf(MeCp)₂Me₂ → HfC₇H₁₀* + C₆H₇* + CH₃*, in which further bonds part too", "reacting_bonds": {"where_the_path's_search_began": "with only the ligand brought to a Ru atom bonded to nine Ru", "bonds_to_break": ["Hf101–C115", "Hf101–C116", "Hf101–C118", "Hf101–C119", "Hf101–C120"], "pairs_that_the_search_drew_together": ["C119–Ru89"]}, "outcome": "Two saddles were found on the path. The product has a lower form, which a learned potential found and DFT relaxed, and the way to it wasn't calculated. The reaction energy is that form's.", "doubts": ["Some of these results are doubtful; see the notes after them."], "values": [{"quantity": "barrier, from the bound molecule to the highest saddle", "eV": {"r²SCAN+rVV10": 0.1, "optB88-vdW": 0.07, "rev-vdW-DF2": 0.07, "RPBE": -0.03}, "agreement": "The slab's 3 methods with dispersion span 0.03 eV, or 30% of r²SCAN+rVV10's value."}, {"quantity": "energy of the highest saddle, from the reactants apart", "eV": {"r²SCAN+rVV10": -2.93, "optB88-vdW": -2.03, "rev-vdW-DF2": -2.35, "RPBE": 0.97}, "agreement": "The slab's 3 methods with dispersion agree on the sign, and span 0.90 eV, or 31% of r²SCAN+rVV10's value. RPBE, without dispersion, has the opposite sign to r²SCAN+rVV10."}, {"quantity": "reaction energy with all the products on the surface, from the reactants apart", "eV": {"r²SCAN+rVV10": -4.41, "optB88-vdW": -3.51, "rev-vdW-DF2": -3.84, "RPBE": -0.65}, "agreement": "The slab's 3 methods with dispersion agree on the sign, and span 0.90 eV, or 20% of r²SCAN+rVV10's value. RPBE, without dispersion, has the same sign as r²SCAN+rVV10."}], "states": [{"state": "the path's start", "is": "a minimum", "energy_eV": -3.03, "lengths_Å": {"Hf101–C115": 3.33, "Hf101–C116": 4.08, "Hf101–C118": 3.9, "Hf101–C119": 2.94, "Hf101–C120": 2.43, "C119–Ru89": 2.32}, "bonded_neighbours_Å": {"Ru89": "C119 2.32, 9 Ru at 2.65 to 2.76, Hf101 3.13", "Hf101": "H130 2.20, H133 2.29, 8 C at 2.43 to 2.65, Ru94 2.60, Ru93 2.64, Ru89 3.13, Ru98 3.27", "C115": "H121 1.08, C116 1.38, C120 1.43", "C116": "C115 1.38, C118 1.44, C117 1.49", "C118": "H125 1.16, C116 1.44, C119 1.45, Ru85 2.24", "C119": "H126 1.09, C118 1.45, C120 1.46, Ru89 2.32", "C120": "H127 1.09, C115 1.43, C119 1.46, Hf101 2.43"}, "bader_charges_e": {"Ru89": 0.03, "Hf101": 1.93, "C115": -0.05, "C116": -0.02, "C118": -0.2, "C119": -0.2, "C120": -0.3, "sum over the atoms from the gas": -0.11}, "work_function_eV": 3.69, "dipole_e_Å": 1.28, "other_bonds_since_the_reactants": "Ru85–C118, Ru85–H125, Ru88–C128, Ru88–H129, Ru89–Hf101, Ru90–C132, Ru90–H134, Ru93–Hf101 and 8 more formed"}, {"state": "saddle 1", "is": "a saddle", "energy_eV": -2.93, "lengths_Å": {"Hf101–C115": 3.12, "Hf101–C116": 4.06, "Hf101–C118": 4.22, "Hf101–C119": 3.45, "Hf101–C120": 2.53, "C119–Ru89": 2.26}, "imaginary_wavenumber_per_cm": 86, "bonded_neighbours_Å": {"Ru89": "C119 2.26, 9 Ru at 2.64 to 2.78, Hf101 3.12", "Hf101": "H133 2.26, 8 C at 2.51 to 2.73, Ru94 2.58, Ru93 2.61, Ru89 3.12, Ru98 3.27", "C115": "H121 1.08, C116 1.39, C120 1.43", "C116": "C115 1.39, C118 1.42, C117 1.49", "C118": "H125 1.13, C116 1.42, C119 1.45, Ru85 2.24", "C119": "H126 1.12, C118 1.45, C120 1.47, Ru89 2.26", "C120": "H127 1.09, C115 1.43, C119 1.47, Hf101 2.53"}, "bader_charges_e": {"Ru89": 0.02, "Hf101": 1.89, "C115": -0.07, "C116": -0.01, "C118": -0.18, "C119": -0.17, "C120": -0.28, "sum over the atoms from the gas": -0.09}, "work_function_eV": 3.68, "dipole_e_Å": 1.29, "other_bonds_since_the_reactants": "Ru85–C118, Ru85–H125, Ru88–C128, Ru88–H129, Ru90–C132, Ru90–H134, Ru92–C128, Ru92–H131 and 7 more formed, and Hf101–C128 parted"}, {"state": "intermediate 1", "is": "a minimum", "energy_eV": -3.23, "lengths_Å": {"Hf101–C115": 3.11, "Hf101–C116": 4.32, "Hf101–C118": 4.71, "Hf101–C119": 3.83, "Hf101–C120": 2.52, "C119–Ru89": 2.32}, "bonded_neighbours_Å": {"Ru89": "C119 2.32, C120 2.36, 9 Ru at 2.71 to 2.75, Hf101 2.95", "Hf101": "H130 2.32, H133 2.33, 8 C at 2.50 to 2.71, Ru94 2.57, Ru93 2.58, Ru89 2.95, Ru98 3.32", "C115": "H121 1.08, C116 1.36, C120 1.47", "C116": "C115 1.36, C118 1.45, C117 1.48", "C118": "H125 1.09, C116 1.45, C119 1.46, Ru85 2.20", "C119": "H126 1.15, C118 1.46, C120 1.50, Ru84 2.28, Ru89 2.32, Ru85 2.47", "C120": "H127 1.10, C115 1.47, C119 1.50, Ru89 2.36, Hf101 2.52"}, "bader_charges_e": {"Ru89": 0.04, "Hf101": 1.89, "C115": -0.08, "C116": -0.01, "C118": -0.14, "C119": -0.24, "C120": -0.34, "sum over the atoms from the gas": -0.22}, "work_function_eV": 3.69, "dipole_e_Å": 1.28, "other_bonds_since_the_reactants": "Ru84–C119, Ru84–H126, Ru85–C118, Ru85–C119, Ru88–C128, Ru88–H129, Ru89–Hf101, Ru89–C120 and 12 more formed, and Hf101–C128 and Hf101–C132 parted"}, {"state": "saddle 2", "is": "a saddle", "energy_eV": -3.08, "lengths_Å": {"Hf101–C115": 3.5, "Hf101–C116": 4.74, "Hf101–C118": 5.18, "Hf101–C119": 4.32, "Hf101–C120": 3.01, "C119–Ru89": 2.36}, "imaginary_wavenumber_per_cm": 47, "bonded_neighbours_Å": {"Ru89": "C120 2.35, C119 2.36, 9 Ru at 2.69 to 2.75, Hf101 3.29", "Hf101": "C106 2.52, C105 2.52, C107 2.53, C102 2.54, C103 2.56, C132 2.80, C128 2.82, Ru94 2.56, Ru93 2.56, Ru98 2.88, Ru89 3.29", "C115": "H121 1.08, C116 1.37, C120 1.45", "C116": "C115 1.37, C118 1.45, C117 1.48", "C118": "H125 1.09, C116 1.45, C119 1.46, Ru85 2.20", "C119": "H126 1.14, C118 1.46, C120 1.47, Ru84 2.27, Ru89 2.36, Ru85 2.49", "C120": "H127 1.09, C115 1.45, C119 1.47, Ru89 2.35"}, "bader_charges_e": {"Ru89": 0.09, "Hf101": 1.83, "C115": -0.06, "C116": -0.01, "C118": -0.15, "C119": -0.24, "C120": -0.23, "sum over the atoms from the gas": -0.13}, "work_function_eV": 3.8, "dipole_e_Å": 1.18, "other_bonds_since_the_reactants": "Ru84–C119, Ru84–H126, Ru85–C118, Ru85–C119, Ru88–C128, Ru88–H129, Ru90–C132, Ru92–C128 and 8 more formed, and Hf101–C128 and Hf101–C132 parted"}, {"state": "the path's end", "is": "a minimum", "energy_eV": -3.78, "lengths_Å": {"Hf101–C115": 4.06, "Hf101–C116": 5.47, "Hf101–C118": 5.93, "Hf101–C119": 4.96, "Hf101–C120": 3.61, "C119–Ru89": 2.51}, "bonded_neighbours_Å": {"Ru89": "C120 2.18, C119 2.51, 9 Ru at 2.61 to 2.75", "Hf101": "H134 2.30, Ru98 2.50, Ru94 2.67, Ru93 2.73, C106 2.50, C107 2.52, C105 2.53, C132 2.54, C102 2.56, C103 2.59", "C115": "H121 1.08, C116 1.43, C120 1.48, Ru90 2.26", "C116": "C115 1.43, C118 1.45, C117 1.49", "C118": "H125 1.08, C116 1.45, C119 1.45, Ru85 2.15", "C119": "H126 1.09, C120 1.44, C118 1.45, Ru89 2.51, Ru85 2.54", "C120": "H127 1.09, C119 1.44, C115 1.48, Ru89 2.18"}, "bader_charges_e": {"Ru89": 0.12, "Hf101": 1.76, "C115": -0.12, "C116": -0.08, "C118": -0.14, "C119": -0.15, "C120": -0.13, "sum over the atoms from the gas": -0.14}, "work_function_eV": 3.66, "dipole_e_Å": 1.3, "other_bonds_since_the_reactants": "Ru85–C118, Ru85–C119, Ru88–C128, Ru88–H129, Ru89–C120, Ru90–C115, Ru92–C128, Ru92–H131 and 10 more formed, and Hf101–C128 parted"}, {"state": "the settled product", "bonded_neighbours_Å": {"Ru89": "C120 2.20, 9 Ru at 2.61 to 2.79", "Hf101": "C132 2.33, C106 2.50, C107 2.51, C102 2.53, C105 2.55, C103 2.59, H134 2.33, H133 2.33, Ru98 2.54, Ru93 2.67, Ru94 2.87, Ru97 3.44", "C115": "H121 1.09, C120 1.45, C116 1.45, Ru85 2.48", "C116": "C115 1.45, C118 1.46, C117 1.50, Ru85 2.14", "C118": "H125 1.09, C119 1.43, C116 1.46, Ru84 2.44", "C119": "H126 1.08, C118 1.43, C120 1.48, Ru84 2.20", "C120": "H127 1.08, C115 1.45, C119 1.48, Ru89 2.20"}, "bader_charges_e": {"Ru89": 0.11, "Hf101": 1.81, "C115": -0.15, "C116": -0.1, "C118": -0.16, "C119": -0.13, "C120": -0.13}, "work_function_eV": 3.78, "dipole_e_Å": 1.21}], "vibrations_at_its_top": {"method": "r²SCAN+rVV10, harmonic, with imaginary wavenumbers written as negative", "moving_atoms": "C14H20Hf", "zero_point_energy_less_the_reactants_eV": -0.25, "wavenumbers_per_cm": [3218, 3193, 3189, 3180, 3123, 3100, 3093, 3046, 3045, 3039, 2944, 2937, 2818, 2752, 2704, 2633, 2554, 2501, 2477, 2457, 1512, 1504, 1498, 1479, 1476, 1470, 1460, 1449, 1448, 1436, 1422, 1408, 1395, 1391, 1371, 1362, 1346, 1275, 1249, 1239, 1230, 1212, 1202, 1175, 1083, 1070, 1050, 1042, 1038, 1035, 1028, 1009, 977, 966, 945, 942, 905, 868, 862, 855, 827, 816, 810, 799, 788, 774, 763, 721, 719, 672, 640, 628, 616, 611, 605, 567, 487, 432, 419, 406, 349, 342, 327, 324, 279, 271, 258, 252, 245, 221, 200, 187, 172, 147, 131, 123, 119, 96, 84, 78, 65, 58, 54, 47, -97]}, "positions_Å": {"saddle 1": "Ru85 -0.04 3.10 12.34; Ru88 4.09 5.45 12.29; Ru89 1.38 5.39 12.43; Ru90 -1.38 5.45 12.28; Ru92 5.41 7.81 12.30; Ru93 2.78 7.76 12.39; Ru94 -0.08 7.75 12.38; Ru95 -2.72 7.82 12.30; Hf101 1.31 7.70 14.54; C102 1.88 8.52 16.86; C103 2.47 9.48 16.00; C104 3.91 9.86 15.93; C105 1.41 10.11 15.30; C106 0.18 9.59 15.76; C107 0.47 8.60 16.73; H108 2.42 7.88 17.55; H109 4.08 10.80 16.46; H110 4.24 10.02 14.89; H111 4.56 9.10 16.37; H112 1.52 10.96 14.61; H113 -0.80 9.89 15.41; H114 -0.26 8.03 17.29; C115 0.40 5.16 16.11; C116 -0.36 4.14 15.54; C117 -1.73 3.72 15.94; C118 0.40 3.58 14.49; C119 1.67 4.27 14.37; C120 1.62 5.33 15.39; H121 0.10 5.75 16.97; H122 -2.01 4.10 16.92; H123 -1.81 2.63 15.95; H124 -2.48 4.06 15.21; H125 0.28 2.49 14.23; H126 2.61 3.66 14.35; H127 2.54 5.67 15.87; C128 3.95 7.11 14.09; H129 4.17 6.00 14.21; H130 3.57 7.33 15.11; H131 4.96 7.61 14.23; C132 -1.21 7.06 14.08; H133 -0.80 7.15 15.12; H134 -1.49 5.96 14.16; H135 -2.18 7.62 14.27", "the settled product": "Ru84 2.71 3.10 12.36; Ru85 -0.04 3.09 12.32; Ru87 6.74 5.47 12.33; Ru89 1.38 5.44 12.36; Ru91 8.07 7.77 12.33; Ru92 5.40 7.77 12.32; Ru94 -0.03 7.78 12.40; Hf101 1.62 8.92 14.46; C102 2.54 8.80 16.81; C103 3.43 9.68 16.14; C104 4.91 9.52 16.04; C105 2.69 10.82 15.77; C106 1.36 10.67 16.23; C107 1.27 9.42 16.90; H108 2.81 7.84 17.24; H109 5.41 10.12 16.80; H110 5.29 9.84 15.06; H111 5.21 8.48 16.19; H112 3.08 11.68 15.24; H113 0.55 11.38 16.09; H114 0.39 9.01 17.36; C115 0.25 4.41 14.40; C116 0.18 2.96 14.45; C117 -0.89 2.23 15.20; C118 1.57 2.49 14.42; C119 2.46 3.62 14.48; C120 1.63 4.84 14.46; H121 -0.59 5.02 14.70; H122 -1.87 2.68 15.04; H123 -0.68 2.24 16.28; H124 -0.95 1.17 14.89; H125 1.85 1.49 14.74; H126 3.43 3.58 14.94; H127 1.94 5.73 14.99; C128 6.76 6.98 14.02; H129 6.77 5.95 14.44; H130 5.85 7.48 14.43; H131 7.64 7.51 14.46; C132 -0.39 7.76 14.59; H133 -0.62 8.72 15.10; H134 0.29 7.18 15.27; H135 -1.34 7.22 14.67"}, "notes_on_the_results": {"doubts": ["At the path's start Hf101–C115, Hf101–C116, Hf101–C118 and Hf101–C119 parted already. No saddle was located for that, and one may lie higher.", "By intermediate 1, Ru88–C128, Ru89–Hf101, Ru90–C132, Ru92–C128, Ru93–Hf101, Ru93–C128, Ru94–Hf101, Ru94–C132 and 4 more formed, and Hf101–C128 and Hf101–C132 parted too. The energies include that.", "By the path's end, Hf101–H134 formed too. The energies include that.", "Another proposed path, which might be lower, came to nothing in DFT. It reacted in another way first.", "At saddle 1 none of the step's own bonds is clearly forming or breaking: each is either well beyond a bond's length or little changed by the unstable mode, in which H127 moves most. So it's either a very loose saddle or that of another motion on the way, such as a group's turning. Values that rest on it are this path's, and a better path may lie lower."]}}, {"sort": "scission of one of its C–H bonds", "equation": "Hf(MeCp)₂Me₂ → C₁₄H₁₉Hf* + H*, by C–H scission", "reacting_bonds": {"where_the_path's_search_began": "at a C bonded to two C, one H and one Hf, over one Ru atom", "bonds_to_break": ["C105–H112"], "pairs_that_the_search_drew_together": ["H112–Ru98", "C105–Ru98"]}, "outcome": "One saddle was found on the path. The product has a lower form, which a learned potential found and DFT relaxed, and the way to it wasn't calculated. The reaction energy is that form's.", "doubts": ["Some of these results are doubtful; see the notes after them."], "values": [{"quantity": "barrier, from the bound molecule to the highest saddle", "eV": {"r²SCAN+rVV10": 0.31, "optB88-vdW": 0.43, "rev-vdW-DF2": 0.33, "RPBE": 0.54}, "agreement": "The slab's 3 methods with dispersion span 0.12 eV, or 39% of r²SCAN+rVV10's value."}, {"quantity": "energy of the highest saddle, from the reactants apart", "eV": {"r²SCAN+rVV10": -2.72, "optB88-vdW": -1.67, "rev-vdW-DF2": -2.1, "RPBE": 1.54}, "agreement": "The slab's 3 methods with dispersion agree on the sign, and span 1.05 eV, or 39% of r²SCAN+rVV10's value. RPBE, without dispersion, has the opposite sign to r²SCAN+rVV10."}, {"quantity": "reaction energy with all the products on the surface, from the reactants apart", "eV": {"r²SCAN+rVV10": -3.35, "optB88-vdW": -2.25, "rev-vdW-DF2": -2.66, "RPBE": 0.99}, "agreement": "The slab's 3 methods with dispersion agree on the sign, and span 1.10 eV, or 33% of r²SCAN+rVV10's value. RPBE, without dispersion, has the opposite sign to r²SCAN+rVV10."}], "states": [{"state": "the saddle", "is": "a saddle", "energy_eV": -2.72, "lengths_Å": {"C105–H112": 1.52, "H112–Ru98": 1.74, "C105–Ru98": 2.14}, "imaginary_wavenumber_per_cm": 946, "bonded_neighbours_Å": {"Ru98": "H112 1.74, C105 2.14, 9 Ru at 2.68 to 2.79, Hf101 3.19", "C105": "C106 1.43, C103 1.44, Ru98 2.14, Hf101 2.39", "H112": "Ru98 1.74"}, "bader_charges_e": {"Ru98": 0.09, "C105": -0.33, "H112": -0.04, "sum over the atoms from the gas": -0.36}, "work_function_eV": 3.72, "dipole_e_Å": 1.24, "other_bonds_since_the_reactants": "Ru85–C118, Ru85–H125, Ru88–C128, Ru89–Hf101, Ru89–C119, Ru90–C132, Ru90–H134, Ru93–Hf101 and 8 more formed, and Hf101–C115, Hf101–C116 and Hf101–C118 parted"}, {"state": "the settled product", "bonded_neighbours_Å": {"Ru98": "C105 2.09, 9 Ru at 2.63 to 2.81, Hf101 3.22", "C105": "C106 1.43, C103 1.44, Ru98 2.09, Hf101 2.40", "H112": "Ru83 1.88, Ru78 1.90, Ru82 1.90"}, "bader_charges_e": {"Ru98": 0.12, "C105": -0.34, "H112": -0.3}, "work_function_eV": 3.78, "dipole_e_Å": 1.19}], "notes_on_the_results": {"doubts": ["Another proposed path, which might be lower, came to nothing in DFT. It reacted in another way first."]}}, {"sort": "scission of its Hf–Me bond", "equation": "Hf(MeCp)₂Me₂ → Hf(MeCp)₂Me* + Me*", "reacting_bonds": {"where_the_path's_search_began": "with the molecule's Hf brought to a Ru atom bonded to nine Ru, and its C to a Ru atom bonded to nine Ru", "bonds_to_break": ["Hf101–C132"], "pairs_that_the_search_drew_together": ["Hf101–Ru93", "C132–Ru94"]}, "outcome": "One saddle was found on the path. The product has a lower form, which a learned potential found and DFT relaxed, and the way to it wasn't calculated. The reaction energy is that form's.", "doubts": ["Some of these results are doubtful; see the notes after them."], "values": [{"quantity": "barrier, from the bound molecule to the highest saddle", "eV": {"r²SCAN+rVV10": 0.4, "optB88-vdW": 0.28, "rev-vdW-DF2": 0.33, "RPBE": 0.26}, "agreement": "The slab's 3 methods with dispersion span 0.12 eV, or 30% of r²SCAN+rVV10's value."}, {"quantity": "energy of the highest saddle, from the reactants apart", "eV": {"r²SCAN+rVV10": -2.63, "optB88-vdW": -1.82, "rev-vdW-DF2": -2.09, "RPBE": 1.26}, "agreement": "The slab's 3 methods with dispersion agree on the sign, and span 0.81 eV, or 31% of r²SCAN+rVV10's value. RPBE, without dispersion, has the opposite sign to r²SCAN+rVV10."}, {"quantity": "reaction energy with all the products on the surface, from the reactants apart", "eV": {"r²SCAN+rVV10": -4.34, "optB88-vdW": -3.43, "rev-vdW-DF2": -3.76, "RPBE": -0.4}, "agreement": "The slab's 3 methods with dispersion agree on the sign, and span 0.91 eV, or 21% of r²SCAN+rVV10's value. RPBE, without dispersion, has the same sign as r²SCAN+rVV10."}], "notes": ["In the potential, 4 of the 15 paths that were found reached the product with no saddle."], "states": [{"state": "the saddle", "is": "a saddle", "energy_eV": -2.63, "lengths_Å": {"Hf101–C132": 3.39, "Hf101–Ru93": 2.61, "C132–Ru94": 2.79}, "imaginary_wavenumber_per_cm": 252, "bonded_neighbours_Å": {"Ru93": "C128 2.18, 9 Ru at 2.61 to 2.85, Hf101 2.61", "Ru94": "9 Ru at 2.59 to 2.85, Hf101 2.63", "Hf101": "H130 2.17, C120 2.41, C107 2.50, C106 2.51, C105 2.51, C102 2.53, C128 2.56, C103 2.57, Ru93 2.61, Ru94 2.63, Ru89 3.07, Ru98 3.28", "C132": "H133 1.10, H134 1.11, H135 1.11, Ru95 2.17, Ru90 2.41"}, "bader_charges_e": {"Ru93": -0.11, "Ru94": -0.22, "Hf101": 1.89, "C132": -0.36, "sum over the atoms from the gas": -0.09}, "work_function_eV": 3.71, "dipole_e_Å": 1.26, "other_bonds_since_the_reactants": "Ru85–C118, Ru85–H125, Ru88–C128, Ru88–H129, Ru89–Hf101, Ru89–C119, Ru90–C132, Ru93–C128 and 3 more formed, and Hf101–C115, Hf101–C116 and Hf101–C118 parted"}, {"state": "the settled product", "bonded_neighbours_Å": {"Ru93": "C128 2.21, 9 Ru at 2.62 to 2.82, Hf101 2.77", "Ru94": "9 Ru at 2.57 to 2.82, Hf101 2.65", "Hf101": "H130 2.16, C128 2.47, C107 2.49, C102 2.49, C106 2.51, C105 2.56, C103 2.57, Ru98 2.54, Ru94 2.65, Ru93 2.77", "C132": "H133 1.11, H134 1.12, H135 1.12, Ru91 2.28, Ru86 2.29, Ru95 2.30"}, "bader_charges_e": {"Ru93": -0.03, "Ru94": -0.27, "Hf101": 1.79, "C132": -0.42}, "work_function_eV": 3.77, "dipole_e_Å": 1.21}], "notes_on_the_results": {"doubts": ["In its product's settled form a further bond (Hf–C) is 122% longer than in the gas, and so has all but parted.", "Another proposed path, which might be lower, came to nothing in DFT. It reacted in another way first."]}}], "rates": {"about": "Rates are by transition-state theory, from each named method's energies on r²SCAN+rVV10's structures, with a value for each temperature. The spread is the range of the methods' logarithms. rev-vdW-DF2 and optB88-vdW are close kin, so their agreement shows little. Gases are ideal, with their translation, rigid rotation, symmetry number and spin. Calculated vibrations are r²SCAN+rVV10's harmonic ones, of the whole molecule and of the surface's light atoms that it engages. A small imaginary one counts as real, and any under 50 cm⁻¹ is raised to that. Estimated vibrations come from a rule of ours, which turns a gas's rigid motions into soft vibrations and is fitted to calculated ones, so their prefactors are only typical ones. On 919 calculated states, most of them outside that fit, it misses the free energy's thermal part by 12% on average (about 13-fold in a rate at 280 °C), and by far more with bulky ligands, so it's shifted to match a like calculated state where there is one. Every site is taken to cover 0.2 nm², to match the calculated one, to ignore its neighbours and to trap each molecule that strikes it while it's empty. Desorption follows from that by detailed balance. “At once” marks a constant over kT/h, about 10¹³ s⁻¹, where this theory fails and no spread is given. A reaction's rate is how fast an unreacted site is converted for good, if that were its only reaction. A product can fall back until its by-product leaves, or until a further step uses it up, which is assumed to take a second. Only the time that a site spends unreacted is counted, so a rate can exceed that step's. An H atom that splits off an arriving molecule on a metal is assumed not to return. The rate includes the wait for a molecule, so it can't exceed the collisions, and methods that all reach that limit may still differ on the barrier. Tunnelling, other conformers and a weakly bound molecule's free gliding are left out, so the spread isn't the whole error. These are single steps on an ideal face, and not rates of growth.", "celsius": [150, 250, 350, 450], "gas_pressure_Pa": 10, "log10_collisions_with_a_site_per_second": [4.1, 4.1, 4.0, 4.0], "the_whole_molecule": {"vibrations": "calculated", "entropy_of_adsorption_J_per_mol_K_at_250_C_and_1_bar": -227, "desorption": {"log10_prefactor_per_second_at_250_C": 19.7, "arrhenius_activation_energy_eV_at_250_C": {"r²SCAN+rVV10": 3.22, "rev-vdW-DF2": 2.61, "optB88-vdW": 2.29}, "log10_rate_constant_per_second": {"r²SCAN+rVV10": [-18.6, -11.3, -6.3, -2.8], "rev-vdW-DF2": [-11.4, -5.4, -1.4, 1.5], "optB88-vdW": [-7.6, -2.3, 1.2, 3.7], "spread": [11.0, 9.0, 7.5, 6.5]}}, "log10_share_of_sites_taken_if_it_did_not_react": {"r²SCAN+rVV10": [0.0, 0.0, 0.0, 0.0], "rev-vdW-DF2": [0.0, 0.0, 0.0, 0.0], "optB88-vdW": [0.0, 0.0, 0.0, -0.2], "spread": [0.0, 0.0, 0.0, 0.2]}}, "reactions": [{"equation": "Hf(MeCp)₂Me₂ → HfC₇H₁₀* + C₆H₇* + CH₃*, in which further bonds part too", "vibrations": "calculated", "over_its_transition_state_from_the_bound_molecule": {"log10_prefactor_per_second_at_250_C": 13.1, "arrhenius_activation_energy_eV_at_250_C": {"r²SCAN+rVV10": 0.11, "rev-vdW-DF2": 0.08, "optB88-vdW": 0.08}, "log10_rate_constant_per_second": {"r²SCAN+rVV10": [11.8, 12.0, 12.2, 12.3], "rev-vdW-DF2": [12.1, 12.3, 12.5, 12.5], "optB88-vdW": [12.1, 12.3, 12.4, 12.5], "spread": [0.3, 0.3, 0.3, 0.2]}}, "log10_reverse_rate_constant_per_second": {"r²SCAN+rVV10": [-4.3, -1.2, 1.0, 2.5], "rev-vdW-DF2": [-4.4, -1.2, 0.9, 2.5], "optB88-vdW": [-4.4, -1.2, 0.9, 2.5], "spread": [0.1, 0.0, 0.1, 0.0]}, "log10_chance_that_a_colliding_molecule_reacts_before_it_leaves": {"r²SCAN+rVV10": [0.0, 0.0, 0.0, 0.0], "rev-vdW-DF2": [0.0, 0.0, 0.0, 0.0], "optB88-vdW": [0.0, 0.0, 0.0, 0.0], "spread": [0.0, 0.0, 0.0, 0.0]}, "log10_rate_per_site_per_second_if_it_were_the_only_reaction": {"r²SCAN+rVV10": [4.1, 4.1, 4.0, 4.0], "rev-vdW-DF2": [4.1, 4.1, 4.0, 4.0], "optB88-vdW": [4.1, 4.1, 4.0, 4.0], "spread": [0.0, 0.0, 0.0, 0.0]}}, {"equation": "Hf(MeCp)₂Me₂ → C₁₄H₁₉Hf* + H*, by C–H scission", "note": "By r²SCAN+rVV10 at 250 °C its H could return within a second, so its rate holds only if that H is carried off.", "vibrations": "calculated and estimated", "over_its_transition_state_from_the_bound_molecule": {"log10_prefactor_per_second_at_250_C": 12.6, "arrhenius_activation_energy_eV_at_250_C": {"r²SCAN+rVV10": 0.18, "rev-vdW-DF2": 0.19, "optB88-vdW": 0.3}, "log10_rate_constant_per_second": {"r²SCAN+rVV10": [10.4, 10.8, 11.1, 11.4], "rev-vdW-DF2": [10.3, 10.7, 11.0, 11.3], "optB88-vdW": [9.0, 9.7, 10.2, 10.5], "spread": [1.4, 1.1, 0.9, 0.9]}}, "log10_reverse_rate_constant_per_second": {"r²SCAN+rVV10": [6.4, 7.4, 8.1, 8.6], "rev-vdW-DF2": [7.2, 8.1, 8.6, 9.1], "optB88-vdW": [7.0, 7.9, 8.5, 8.9], "spread": [0.8, 0.7, 0.5, 0.5]}, "log10_chance_that_a_colliding_molecule_reacts_before_it_leaves": {"r²SCAN+rVV10": [0.0, 0.0, 0.0, 0.0], "rev-vdW-DF2": [0.0, 0.0, 0.0, 0.0], "optB88-vdW": [0.0, 0.0, 0.0, 0.0], "spread": [0.0, 0.0, 0.0, 0.0]}, "log10_rate_per_site_per_second_if_it_were_the_only_reaction": {"r²SCAN+rVV10": [4.1, 4.1, 4.0, 4.0], "rev-vdW-DF2": [4.1, 4.1, 4.0, 4.0], "optB88-vdW": [4.1, 4.1, 4.0, 4.0], "spread": [0.0, 0.0, 0.0, 0.0]}}, {"equation": "Hf(MeCp)₂Me₂ → Hf(MeCp)₂Me* + Me*", "vibrations": "calculated and estimated", "over_its_transition_state_from_the_bound_molecule": {"log10_prefactor_per_second_at_250_C": 14.0, "log10_rate_constant_per_second": {"r²SCAN+rVV10": [9.1, 10.0, 10.7, 11.1], "rev-vdW-DF2": [9.9, 10.7, 11.2, 11.6], "optB88-vdW": [10.5, 11.2, 11.6, 11.9], "spread": [1.4, 1.2, 0.9, 0.8]}}, "log10_rate_per_site_per_second_if_it_were_the_only_reaction": {"r²SCAN+rVV10": [4.1, 4.1, 4.0, 4.0], "rev-vdW-DF2": [4.1, 4.1, 4.0, 4.0], "optB88-vdW": [4.1, 4.1, 4.0, 4.0], "spread": [0.0, 0.0, 0.0, 0.0]}}]}, "notes_on_the_results": {"doubts": ["The bound molecule has a bond far longer than in the gas (Hf–C, by 60%), so it's only loosely called whole. Its binding, and the barriers that count from it, are those of a molecule that has already opened or partly come apart."]}, "run_times": ["placing of the adsorbate's starts, by geometry alone: 12 s on 4 vCPUs (AMD EPYC).", "relaxations with a learned potential, and not DFT, 2 runs (135 atoms): 1 to 36 s each on one shared H100.", "anneals by molecular dynamics, and relaxations with a learned potential, and not DFT, 6 runs (135 atoms): 27 to 92 s each on one shared H100.", "search for poses with the learned potential PET-MAD-S 1.6.0 and D3 (135 atoms): 2,143 s on 16 vCPUs (AMD EPYC).", "r²SCAN+rVV10 relaxation, with the learned potential PET-MAD choosing the steps, 15 runs (100 to 135 atoms): 171 to 1,536 s each on 32 vCPUs (AMD EPYC, Intel Xeon).", "r²SCAN+rVV10 single point, with a search for lower electronic states, 23 runs (100 to 135 atoms): 998 to 10,400 s each on 32 vCPUs (AMD EPYC, Intel Xeon).", "r²SCAN+rVV10 relaxation of a molecule in the DFT code, with the learned potential PET-MAD choosing the steps (35 atoms): 35 s on 16 vCPUs (AMD EPYC).", "r²SCAN+rVV10 single point of a molecule in the DFT code, with a search for lower electronic states (35 atoms): 55 s on 16 vCPUs (AMD EPYC).", "search for the step's paths with the learned potential PET-MAD and D3(BJ), 3 runs (135 atoms): 3,327 to 7,941 s each on 16 vCPUs (AMD EPYC, Intel Xeon).", "r²SCAN+rVV10 search for saddles and their ends in the DFT code, with the learned potential PET-MAD choosing the steps, 10 runs (135 atoms): 1,549 to 29,434 s each on 32 vCPUs (AMD EPYC, Intel Xeon).", "rev-vdW-DF2 single point, with a search for lower electronic states, 9 runs (100 to 135 atoms): 513 to 1,498 s each on 32 vCPUs (AMD EPYC, Intel Xeon).", "optB88-vdW single point, with a search for lower electronic states, 9 runs (100 to 135 atoms): 544 to 2,241 s each on 32 vCPUs (AMD EPYC, Intel Xeon).", "RPBE single point, with a search for lower electronic states, 9 runs (100 to 135 atoms): 360 to 2,117 s each on 32 vCPUs (AMD EPYC, Intel Xeon).", "rev-vdW-DF2 single point of a molecule in the DFT code, with a search for lower electronic states (35 atoms): 36 s on 16 vCPUs (AMD EPYC).", "optB88-vdW single point of a molecule in the DFT code, with a search for lower electronic states (35 atoms): 30 s on 16 vCPUs (AMD EPYC).", "RPBE single point of a molecule in the DFT code, with a search for lower electronic states (35 atoms): 23 s on 16 vCPUs (AMD EPYC).", "rev-vdW-DF2 single points on 3 structures in the DFT code, with a search for lower electronic states, 2 runs (135 atoms): 2,411 to 2,848 s each on 32 vCPUs (Intel Xeon).", "optB88-vdW single points on 3 structures in the DFT code, with a search for lower electronic states, 2 runs (135 atoms): 1,859 to 3,543 s each on 32 vCPUs (AMD EPYC, Intel Xeon).", "RPBE single points on 3 structures in the DFT code, with a search for lower electronic states, 2 runs (135 atoms): 1,582 to 2,896 s each on 32 vCPUs (AMD EPYC).", "r²SCAN+rVV10 search for saddles and their ends in the DFT code, with the learned potential PET-MAD choosing the steps (135 atoms): 501 s on one H100.", "rev-vdW-DF2 single points on 5 structures in the DFT code, with a search for lower electronic states (135 atoms): 2,758 s on 32 vCPUs (AMD EPYC).", "optB88-vdW single points on 5 structures in the DFT code, with a search for lower electronic states (135 atoms): 6,290 s on 32 vCPUs (Intel Xeon).", "RPBE single points on 5 structures in the DFT code, with a search for lower electronic states (135 atoms): 4,956 s on 32 vCPUs (AMD EPYC).", "search for the lowest product with the learned potential PET-MAD and D3(BJ), 2 runs (135 atoms): 867 to 922 s each on 16 vCPUs (AMD EPYC).", "r²SCAN+rVV10 search near a path's top in the DFT code, with the learned potential PET-MAD choosing the steps, 2 runs (135 atoms): 983 to 3,514 s each on 32 vCPUs (Intel Xeon).", "r²SCAN+rVV10 force constants by finite differences in the DFT code, 15 runs (135 atoms): 5,570 to 16,974 s each on 32 vCPUs (AMD EPYC, Intel Xeon).", "r²SCAN+rVV10 force constants by finite differences in the DFT code (35 atoms): 1,501 s on 16 vCPUs (AMD EPYC)."]}